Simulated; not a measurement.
{"reaction": "GeCl3(NEtMe) → GeCl2(NEtMe) + Cl", "what": "Loss of Cl from trichloro(ethylmethylamino)germane as a radical, in the gas", "ligands": {"NEtMe": "ethylmethylamido"}, "about": "Each species is calculated as one uncharged molecule in vacuum, in its lowest form found, whatever its form in a real solid, liquid or vapour. Molecules are chosen to fill series, and some have never been made.", "series": ["Loss of Cl from MCl3(NEtMe) as a radical, in the gas", "Loss of X from Ge(NEtMe)X3 as a radical, in the gas", "Loss of Cl from GeCl3Z as a radical, in the gas"], "method": {"program": "The DFT code, in Gaussian basis sets, with all electrons and scalar relativity (X2C).", "structures": "Shapes, conformers and spins were searched with the learned potential OrbMol-v2. The lowest few of each spin were then relaxed in PBE0-D3(BJ), which also gave the harmonic vibrations. That used x2c-TZVPPall on C and H, and the energies' basis on other atoms.", "energies": "Single points on those structures, each with a search for lower electronic states, in x2c-TZVPPall (quadruple zeta from K on) with added diffuse functions, and with no counterpoise correction. Open shells are unrestricted, and so is a singlet where that lowers it. Each species has the spin that is lowest in ωB97M-V, which is the main method. ωB97M(2) is a double hybrid.", "CCSD(T)": "On restricted Hartree–Fock orbitals, in x2c-TZVPPall, plus MP2's change on going to x2c-QZVPPall with added diffuse functions. Hf to Hg instead have cc-pwCVTZ-PP and cc-pwCVQZ-PP, with core potentials. The valence is correlated, with any shells just under it, and the rest is frozen. It isn't extrapolated to a complete basis.", "thermal_terms": "An ideal gas at 1 bar, of rigid rotors with PBE0-D3(BJ)'s unscaled harmonic vibrations. The entropy of modes under about 100 cm⁻¹ is damped by Grimme's formula. Only one conformer counts, so entropies and free energies of floppy molecules are rough. All the methods share these terms, and the spin–orbit shift.", "charges_and_bond_orders": "Intrinsic charges and spin populations come from the DFT code's own form of intrinsic atomic orbitals, and bond orders are Wiberg–Mayer indices in similar orbitals.", "spin_orbit_coupling": "Only degenerate radicals' first-order lowering is counted, from their PBE0 orbitals, or for a free atom from the DFT code's built-in PBE atom."}, "check_against_measurements": "On 36 measured main-group bond enthalpies (nearly all to H, halogens or alkyls, and none of them to Ga or In), ωB97M-V is off by a mean of 10 kJ/mol (3.1%), and passes the marks that were set beforehand. Its changes between like molecules are 18% off, and 40 of the 40 clear ones have the right sign. The other methods' mean errors are PBE0-D3(BJ) 4.7% on 39, r²SCAN-D4 5.4% on 39, ωB97M(2) 3.3%, CCSD(T) 3.3% on 38. Cases that the two ωB97M functionals were probably fitted to don't count for those.", "check_of_the_search": "Of 139 random reactions that were searched again, with 2.5 times the effort and other random starts, 0 of 263 species and 2 of 32 saddles came out over 4 kJ/mol lower. The largest fall in a barrier was 41 kJ/mol (13%). The reaction enthalpies moved by a mean of 0.1 kJ/mol (0.04%). That leaves out 1 whose repeat hadn't ended.", "products_less_reactants": {"enthalpy_at_298_K_kJ_per_mol": {"ωB97M-V": 369.4, "PBE0-D3(BJ)": 359.3, "r²SCAN-D4": 350.2, "ωB97M(2)": 374.6, "CCSD(T)": 371.8}, "agreement": "The 5 values agree on its sign. They span 24 kJ/mol, or 7% of ωB97M-V's.", "its_parts_kJ_per_mol": {"ωB97M-V electronic energy": 376.8, "spin–orbit shift": -3.7, "PBE0-D3(BJ) zero-point energy": -6.6, "heating to 298 K": 2.8}, "PBE0-D3(BJ)_entropy_at_298_K_J_per_mol_K": 144, "ωB97M-V_Gibbs_energy_at_1_bar_kJ_per_mol": {"298 K": 326, "500 K": 297, "700 K": 267}, "D3(BJ)_dispersion's_part_of_PBE0's_value_kJ_per_mol": 9.7}, "the_broken_bond_in_PBE0-D3(BJ)": {"ligand": "Cl", "distances_Å": {"Ge–Cl": 2.146}, "bond_order": 0.83, "relaxed_force_constant_N_per_m": 235, "ligand's_intrinsic_charge_e": -0.31, "ligand's_Bader_charge_e": -0.54, "electronic_energy_to_part_the_unrelaxed_fragments_kJ_per_mol": 378, "their_relaxation_afterwards_kJ_per_mol": {"the rest": -13, "the ligand": 0}}, "ceilings_on_the_rate": {"method": "A rough ceiling, as no path was searched: the equilibrium constant, times the rate at which the two products would rejoin if every collision of hard spheres 5 Å across did so, and at most kT/h. A barrier to rejoining, a change of spin or the need to line up makes the real rate lower, perhaps by powers of ten. It's the forward rate alone, in the high-pressure limit, so a small molecule at a reactor's pressure can be far slower, and a surface far faster. The rates aren't checked against measurements, and an error of 10 kJ/mol changes one 8-fold at 300 °C. The methods share their entropies, whose error can be tenfold too, and isn't in the spread.", "200 °C": {"log10_of_the_rate_per_s": {"ωB97M-V": -23.4, "PBE0-D3(BJ)": -22.2, "r²SCAN-D4": -21.2, "ωB97M(2)": -23.9, "CCSD(T)": -23.6}, "spread_across_methods_in_powers_of_ten": 2.7, "in_ωB97M-V": {"set_by": "the products' parting", "ΔH_kJ_per_mol": 370, "log10_of_the_prefactor_of_exp(−ΔH/RT)_per_s": 17.4}}, "300 °C": {"log10_of_the_rate_per_s": {"ωB97M-V": -16.3, "PBE0-D3(BJ)": -15.3, "r²SCAN-D4": -14.5, "ωB97M(2)": -16.7, "CCSD(T)": -16.5}, "spread_across_methods_in_powers_of_ten": 2.2, "in_ωB97M-V": {"set_by": "the products' parting", "ΔH_kJ_per_mol": 370, "log10_of_the_prefactor_of_exp(−ΔH/RT)_per_s": 17.4}}, "400 °C": {"log10_of_the_rate_per_s": {"ωB97M-V": -11.3, "PBE0-D3(BJ)": -10.5, "r²SCAN-D4": -9.8, "ωB97M(2)": -11.7, "CCSD(T)": -11.5}, "spread_across_methods_in_powers_of_ten": 1.9, "in_ωB97M-V": {"set_by": "the products' parting", "ΔH_kJ_per_mol": 370, "log10_of_the_prefactor_of_exp(−ΔH/RT)_per_s": 17.4}}}, "species": [{"species": "GeCl3(NEtMe)", "name": "trichloro(ethylmethylamino)germane", "formula": "C3H8Cl3GeN", "spin": "singlet", "starts_relaxed": {"by the learned potential": 24, "by DFT, until clearly higher": 3}, "in_PBE0-D3(BJ)": {"bonds_to_the_centre": [{"ligand": "Cl", "count": 1, "distances_Å": {"Ge–Cl": 2.146}, "bond_order": 0.83, "relaxed_force_constant_N_per_m": 235, "ligand's_intrinsic_charge_e": -0.31}, {"ligand": "Cl", "count": 2, "distances_Å": {"Ge–Cl": 2.126}, "bond_order": 0.88, "relaxed_force_constant_N_per_m": 260, "ligand's_intrinsic_charge_e": -0.28}, {"ligand": "NEtMe", "count": 1, "distances_Å": {"Ge–N": 1.795}, "bond_order": 0.9, "relaxed_force_constant_N_per_m": 354, "ligand's_intrinsic_charge_e": -0.22}], "angles_degrees": {"Cl–Ge–Cl": [106, 107, 109], "Cl–Ge–N": [109, 110, 115]}, "centre's_charge_e": {"intrinsic": 1.1, "Bader": 2.03}, "dipole_moment_D": 2.92, "highest_filled_level_eV": -7.19, "orbital_gap_eV": 5.68, "zero_point_energy_kJ_per_mol": 302.9, "entropy_at_298_K_J_per_mol_K": 457, "strongest_harmonic_infrared_bands_[cm⁻¹,km/mol]": [[427, 82], [443, 56], [458, 50], [1024, 68], [1222, 61]], "atoms_Å": "Ge 0.000 0.000 0.000; Cl 0.690 -1.984 -0.443; Cl -0.408 0.911 -1.877; Cl 1.595 1.028 0.954; C -1.111 -1.405 3.023; C -1.338 -0.008 2.469; N -1.474 0.080 1.022; C -2.673 -0.522 0.470; H -1.923 -2.084 2.756; H -0.178 -1.830 2.647; H -1.051 -1.372 4.112; H -0.521 0.648 2.774; H -2.252 0.420 2.894; H -2.719 -1.609 0.597; H -3.545 -0.081 0.962; H -2.748 -0.299 -0.595"}}, {"species": "GeCl2(NEtMe)", "name": "dichloro(ethylmethylamido)germanium", "formula": "C3H8Cl2GeN", "spin": "doublet", "⟨S²⟩_in_ωB97M-V": 0.759, "starts_relaxed": {"by the learned potential": 32, "by DFT, until clearly higher": 2}, "in_PBE0-D3(BJ)": {"bonds_to_the_centre": [{"ligand": "Cl", "count": 2, "distances_Å": {"Ge–Cl": 2.186}, "bond_order": 0.88, "relaxed_force_constant_N_per_m": 194, "ligand's_intrinsic_charge_e": -0.32}, {"ligand": "NEtMe", "count": 1, "distances_Å": {"Ge–N": 1.855}, "bond_order": 1.0, "relaxed_force_constant_N_per_m": 203, "ligand's_intrinsic_charge_e": -0.07}], "angles_degrees": {"Cl–Ge–Cl": [107], "Cl–Ge–N": [103, 104]}, "centre's_charge_e": {"intrinsic": 0.72, "Bader": 1.4}, "centre's_intrinsic_spin_population": 0.41, "dipole_moment_D": 4.17, "highest_filled_level_eV": -6.54, "orbital_gap_eV": 2.77, "zero_point_energy_kJ_per_mol": 296.3, "entropy_at_298_K_J_per_mol_K": 436, "strongest_harmonic_infrared_bands_[cm⁻¹,km/mol]": [[368, 50], [391, 88], [1215, 31], [1498, 25], [3012, 122]], "atoms_Å": "Ge 0.000 0.000 0.000; Cl -0.980 1.686 -0.988; Cl 1.413 0.853 1.436; C 3.518 -1.074 -1.526; C 2.212 -1.557 -0.913; N 1.099 -0.715 -1.312; C 0.554 -0.997 -2.618; H 4.339 -1.718 -1.204; H 3.485 -1.093 -2.616; H 3.730 -0.054 -1.204; H 2.302 -1.531 0.174; H 2.018 -2.598 -1.201; H 1.310 -0.790 -3.382; H 0.250 -2.045 -2.723; H -0.301 -0.353 -2.819"}}, {"species": "Cl", "name": "chlorine atom", "formula": "Cl", "smiles": "[Cl]", "spin": "doublet", "⟨S²⟩_in_ωB97M-V": 0.752}], "run_times": ["search over shapes, conformers and spins, with the learned potential OrbMol-v2, 2 runs (15 to 16 atoms): 69 to 85 s each on 4 vCPUs (AMD EPYC).", "PBE0-D3(BJ) relaxations and vibrations, in the DFT code, 2 runs (15 to 16 atoms): 363 to 478 s each on 8 vCPUs (AMD EPYC).", "single points in four functionals, with PBE0's charges and bond orders, in the DFT code, 2 runs (15 to 16 atoms): 80 to 139 s each on 8 vCPUs (AMD EPYC).", "PBE0-D3(BJ) relaxations and vibrations, in the DFT code (1 atoms): 5 s on 4 vCPUs (Intel Xeon).", "single points in four functionals, with PBE0's charges and bond orders, in the DFT code (1 atoms): 7 s on 4 vCPUs (Intel Xeon).", "CCSD(T) in a triple-zeta basis, and MP2 in a quadruple-zeta one, in the DFT code (16 atoms): 365 s on 16 vCPUs (AMD EPYC).", "CCSD(T) in a triple-zeta basis, and MP2 in a quadruple-zeta one, in the DFT code, in which at least one calculation stopped for want of memory (15 atoms): 125 s on 16 vCPUs (AMD EPYC).", "CCSD(T) in a triple-zeta basis, and MP2 in a quadruple-zeta one, in the DFT code (15 atoms): 791 s on 32 vCPUs (AMD EPYC).", "CCSD(T) in a triple-zeta basis, and MP2 in a quadruple-zeta one, in the DFT code (1 atoms): 4 s on 4 vCPUs (AMD EPYC).", "PBE0-D3(BJ) single points of the two unrelaxed fragments, in the DFT code (15 atoms): 15 s on 4 vCPUs (AMD EPYC)."]}